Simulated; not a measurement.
{"reaction": "ReBr(CO)5 → ReBr(CO)4 + CO", "what": "Loss of CO from bromopentacarbonylrhenium as a neutral molecule, in the gas", "ligands": {"CO": "carbonyl"}, "about": "Each species is calculated as one uncharged molecule in vacuum, in its lowest form found, whatever its form in a real solid, liquid or vapour. Molecules are chosen to fill series, and some have never been made.", "series": ["Loss of CO from Re(CO)5Z as a neutral molecule, in the gas"], "method": {"program": "The DFT code, in Gaussian basis sets, with all electrons and scalar relativity (X2C).", "structures": "Shapes, conformers and spins were searched with the learned potential OrbMol-v2. The lowest few of each spin were then relaxed in PBE0-D3(BJ), which also gave the harmonic vibrations. That used x2c-TZVPPall on C and H, and the energies' basis on other atoms.", "energies": "Single points on those structures, each with a search for lower electronic states, in x2c-TZVPPall (quadruple zeta from K on) with added diffuse functions, and with no counterpoise correction. Open shells are unrestricted, and so is a singlet where that lowers it. Each species has the spin that is lowest in ωB97M-V, which is the main method. ωB97M(2) is a double hybrid. Its second-order term can fail badly for a partly filled d shell, above all in the first row.", "CCSD(T)": "On restricted Hartree–Fock orbitals, in x2c-TZVPPall, plus MP2's change on going to x2c-QZVPPall with added diffuse functions. Hf to Hg instead have cc-pwCVTZ-PP and cc-pwCVQZ-PP, with core potentials. The valence is correlated, with any shells just under it, and the rest is frozen. It isn't extrapolated to a complete basis.", "thermal_terms": "An ideal gas at 1 bar, of rigid rotors with PBE0-D3(BJ)'s unscaled harmonic vibrations. The entropy of modes under about 100 cm⁻¹ is damped by Grimme's formula. Only one conformer counts, so entropies and free energies of floppy molecules are rough. All the methods share these terms, and the spin–orbit shift.", "charges_and_bond_orders": "Intrinsic charges and spin populations come from the DFT code's own form of intrinsic atomic orbitals, and bond orders are Wiberg–Mayer indices in similar orbitals.", "spin_orbit_coupling": "Its shift is that of self-consistent two-component PBE0, in a triple-zeta basis with spin–orbit core potentials on heavy atoms. A light degenerate radical has its first-order lowering instead, and a free F, Cl or Br atom has its hydride's shift plus that lowering (an atom's from the DFT code's built-in PBE atom)."}, "check_against_measurements": "This reaction counts as unchecked, as the check had too few cases like it. On 25 measured binding enthalpies of neutral ligands (mostly CO on transition metals, and amines and ethers on group 13), ωB97M-V is off by a mean of 13 kJ/mol (12%), and misses the marks that were set beforehand.", "check_of_the_search": "Of 139 random reactions that were searched again, with 2.5 times the effort and other random starts, 0 of 263 species and 2 of 32 saddles came out over 4 kJ/mol lower. The largest fall in a barrier was 41 kJ/mol (13%). The reaction enthalpies moved by a mean of 0.1 kJ/mol (0.04%). That leaves out 1 whose repeat hadn't ended.", "products_less_reactants": {"enthalpy_at_298_K_kJ_per_mol": {"ωB97M-V": 126.4, "PBE0-D3(BJ)": 134.8, "r²SCAN-D4": 136.5, "ωB97M(2)": 134.8, "CCSD(T)": 124.5}, "agreement": "The 5 values agree on its sign. They span 12 kJ/mol, or 10% of ωB97M-V's.", "its_parts_kJ_per_mol": {"ωB97M-V electronic energy": 134.7, "spin–orbit shift": -1.9, "PBE0-D3(BJ) zero-point energy": -8.6, "heating to 298 K": 2.2}, "PBE0-D3(BJ)_entropy_at_298_K_J_per_mol_K": 160, "ωB97M-V_Gibbs_energy_at_1_bar_kJ_per_mol": {"298 K": 79, "500 K": 45, "700 K": 12}, "D3(BJ)_dispersion's_part_of_PBE0's_value_kJ_per_mol": 7.2}, "the_broken_bond_in_PBE0-D3(BJ)": {"ligand": "CO", "distances_Å": {"Re–C": 2.002}, "bond_order": 0.79, "relaxed_force_constant_N_per_m": 240, "ligand's_intrinsic_charge_e": 0.03, "ligand's_Bader_charge_e": -0.14, "electronic_energy_to_part_the_unrelaxed_fragments_kJ_per_mol": 204, "their_relaxation_afterwards_kJ_per_mol": {"the rest": -61, "the ligand": 0}}, "ceilings_on_the_rate": {"method": "A rough ceiling, as no path was searched: the equilibrium constant, times the rate at which the two products would rejoin if every collision of hard spheres 5 Å across did so, and at most kT/h. A barrier to rejoining, a change of spin or the need to line up makes the real rate lower, perhaps by powers of ten. It's the forward rate alone, in the high-pressure limit, so a small molecule at a reactor's pressure can be far slower, and a surface far faster. The rates aren't checked against measurements, and an error of 10 kJ/mol changes one 8-fold at 300 °C. The methods share their entropies, whose error can be tenfold too, and isn't in the spread.", "200 °C": {"log10_of_the_rate_per_s": {"ωB97M-V": 4.4, "PBE0-D3(BJ)": 3.5, "r²SCAN-D4": 3.3, "ωB97M(2)": 3.5, "CCSD(T)": 4.6}, "spread_across_methods_in_powers_of_ten": 1.3, "in_ωB97M-V": {"set_by": "the products' parting", "ΔH_kJ_per_mol": 125, "log10_of_the_prefactor_of_exp(−ΔH/RT)_per_s": 18.2}}, "300 °C": {"log10_of_the_rate_per_s": {"ωB97M-V": 6.8, "PBE0-D3(BJ)": 6.1, "r²SCAN-D4": 5.9, "ωB97M(2)": 6.1, "CCSD(T)": 7.0}, "spread_across_methods_in_powers_of_ten": 1.1, "in_ωB97M-V": {"set_by": "the products' parting", "ΔH_kJ_per_mol": 124, "log10_of_the_prefactor_of_exp(−ΔH/RT)_per_s": 18.2}}, "400 °C": {"log10_of_the_rate_per_s": {"ωB97M-V": 8.5, "PBE0-D3(BJ)": 7.9, "r²SCAN-D4": 7.8, "ωB97M(2)": 7.9, "CCSD(T)": 8.7}, "spread_across_methods_in_powers_of_ten": 0.9, "in_ωB97M-V": {"set_by": "the products' parting", "ΔH_kJ_per_mol": 123, "log10_of_the_prefactor_of_exp(−ΔH/RT)_per_s": 18.1}}}, "species": [{"species": "ReBr(CO)5", "name": "bromopentacarbonylrhenium", "formula": "C5BrO5Re", "spin": "singlet", "spins_tried": ["singlet", "triplet", "quintet"], "starts_relaxed": {"by the learned potential": 28, "by DFT, until clearly higher": 3}, "in_PBE0-D3(BJ)": {"bonds_to_the_centre": [{"ligand": "Br", "count": 1, "distances_Å": {"Re–Br": 2.607}, "bond_order": 0.41, "relaxed_force_constant_N_per_m": 156, "ligand's_intrinsic_charge_e": -0.49}, {"ligand": "CO", "count": 4, "distances_Å": {"Re–C": 2.002}, "bond_order": 0.79, "relaxed_force_constant_N_per_m": 240, "ligand's_intrinsic_charge_e": 0.03}, {"ligand": "CO", "count": 1, "distances_Å": {"Re–C": 1.926}, "bond_order": 1.05, "relaxed_force_constant_N_per_m": 367, "ligand's_intrinsic_charge_e": -0.08}], "angles_degrees": {"Br–Re–C": [87, 180], "C–Re–C": [90, 93, 174]}, "centre's_charge_e": {"intrinsic": 0.44, "Bader": 1.36}, "dipole_moment_D": 2.75, "highest_filled_level_eV": -7.15, "orbital_gap_eV": 4.6, "zero_point_energy_kJ_per_mol": 115.0, "entropy_at_298_K_J_per_mol_K": 485, "strongest_harmonic_infrared_bands_[cm⁻¹,km/mol]": [[385, 131], [622, 231], [2088, 1051], [2142, 3238], [2246, 37]], "atoms_Å": "Re 0.000 0.000 0.000; Br -1.678 -1.912 -0.571; C 1.298 -0.912 -1.221; O 2.020 -1.440 -1.914; C 1.240 1.413 0.422; O 1.976 2.251 0.672; C -1.428 0.765 1.177; O -2.245 1.184 1.838; C 0.631 -1.144 1.517; O 0.976 -1.802 2.370; C -0.761 0.996 -1.561; O -1.201 1.546 -2.446"}}, {"species": "ReBr(CO)4", "name": "bromotetracarbonylrhenium", "formula": "C4BrO4Re", "spin": "singlet", "spins_tried": ["singlet", "triplet", "quintet"], "starts_relaxed": {"by the learned potential": 30, "by DFT, until clearly higher": 3}, "in_PBE0-D3(BJ)": {"bonds_to_the_centre": [{"ligand": "Br", "count": 1, "distances_Å": {"Re–Br": 2.476}, "bond_order": 0.6, "relaxed_force_constant_N_per_m": 193, "ligand's_intrinsic_charge_e": -0.42}, {"ligand": "CO", "count": 2, "distances_Å": {"Re–C": 1.898}, "bond_order": 1.17, "relaxed_force_constant_N_per_m": 381, "ligand's_intrinsic_charge_e": -0.05}, {"ligand": "CO", "count": 2, "distances_Å": {"Re–C": 1.999}, "bond_order": 0.8, "relaxed_force_constant_N_per_m": 232, "ligand's_intrinsic_charge_e": 0.02}], "angles_degrees": {"Br–Re–C": [89, 137], "C–Re–C": [86, 91, 178]}, "centre's_charge_e": {"intrinsic": 0.49, "Bader": 1.31}, "dipole_moment_D": 0.75, "highest_filled_level_eV": -7.45, "orbital_gap_eV": 4.03, "zero_point_energy_kJ_per_mol": 93.0, "entropy_at_298_K_J_per_mol_K": 447, "strongest_harmonic_infrared_bands_[cm⁻¹,km/mol]": [[374, 79], [2068, 1176], [2101, 688], [2130, 1722], [2220, 75]], "atoms_Å": "Re 0.000 0.000 0.000; Br 2.020 0.215 -1.416; C -1.875 -0.131 -0.265; O -2.996 -0.207 -0.484; C -0.391 -0.110 1.854; O -0.569 -0.173 2.983; C 0.180 -1.988 -0.106; O 0.255 -3.117 -0.148; C -0.122 1.994 0.066; O -0.217 3.121 0.121"}}, {"species": "CO", "name": "carbon monoxide", "formula": "CO", "smiles": "[C-]#[O+]", "spin": "singlet"}], "run_times": ["search over shapes, conformers and spins, with the learned potential OrbMol-v2, 3 runs (2 to 12 atoms): 11 to 84 s each on 4 vCPUs (AMD EPYC, Intel Xeon).", "PBE0-D3(BJ) relaxations and vibrations, in the DFT code, 2 runs (10 to 12 atoms): 1,677 to 2,551 s each on 8 vCPUs (AMD EPYC).", "single points in four functionals, with PBE0's charges and bond orders, in the DFT code, 2 runs (10 to 12 atoms): 205 to 275 s each on 8 vCPUs (AMD EPYC).", "PBE0-D3(BJ) relaxations and vibrations, in the DFT code (2 atoms): 6 s on 4 vCPUs (AMD EPYC).", "single points in four functionals, with PBE0's charges and bond orders, in the DFT code (2 atoms): 9 s on 4 vCPUs (AMD EPYC).", "PBE0 single points without and with spin–orbit coupling, in the DFT code, 2 runs (10 to 12 atoms): 23 to 30 s each on 8 vCPUs (AMD EPYC).", "CCSD(T) in a triple-zeta basis, and MP2 in a quadruple-zeta one, in the DFT code (12 atoms): 28 s on one H200.", "CCSD(T) in a triple-zeta basis, and MP2 in a quadruple-zeta one, in the DFT code (10 atoms): 588 s on 16 vCPUs (AMD EPYC).", "PBE0 single points without and with spin–orbit coupling, in the DFT code (2 atoms): 3 s on 4 vCPUs (AMD EPYC).", "CCSD(T) in a triple-zeta basis, and MP2 in a quadruple-zeta one, in the DFT code (2 atoms): 3 s on 4 vCPUs (AMD EPYC).", "PBE0-D3(BJ) single points of the two unrelaxed fragments, in the DFT code (10 atoms): 45 s on 8 vCPUs (AMD EPYC)."]}